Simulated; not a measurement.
{"formula": "Ba2PbB2S6", "space_group": "C2/m", "property": "Bader charges", "method": {"name": "r²SCAN+rVV10, with Bader's analysis of the density", "program": "our DFT code", "known_error": "In our tests on over 100 crystals, our DFT code's and VASP's mean charges of an element differed by 0.01 e in the median, and by about 0.3 e at most, in perchlorates, where our DFT code's match a calculation with all the electrons."}, "notes": ["A Bader charge is not an oxidation state: in a salt it's usually smaller, and in an alloy it also counts how the atoms share the space.", "Our own script averages the atoms' charges, and gives any maximum of the density on a bond between two like atoms of a non-metal or metalloid to those atoms.", "The values leave out spin–orbit coupling.", "The remaining notes are on the crystal's structure and ground state.", "With spin–orbit coupling a gap in r²SCAN+rVV10 is usually too narrow, so it needn't be nearer the real one than the gap without."], "caution": "The crystal's structure or ground state is in some doubt; see the notes after the results.", "values": {"mean_charges_e": {"Ba": 1.54, "Pb": 1.11, "B": 1.77, "S": -1.29}, "mean_basin_volumes_Å3": {"Ba": 27.1, "Pb": 24.1, "B": 4.5, "S": 30.5}}, "structure": {"cell": {"a": 11.527, "b": 6.554, "c": 8.111, "beta": 118.07}, "sites": [["Ba", "4i", 0.206, 0, 0.7089], ["Pb", "2a", 0, 0, 0], ["B", "4i", 0.4621, 0, 0.2601], ["S", "4i", 0.2836, 0, 0.1525], ["S", "8j", 0.0537, 0.2621, 0.3156]], "relaxed_in": "r²SCAN+rVV10", "starting_structure": "a calculated one from the Alexandria database"}, "ground_state": {"method": "r²SCAN+rVV10", "program": "our DFT code", "energy_above_hull_meV_per_atom": 50, "magnetic_order": "none"}, "notes_on_the_results": {"notes": ["The remaining notes are on the crystal's structure and ground state.", "Spin–orbit coupling narrows the gap in r²SCAN+rVV10 little, if at all. In our tests on such compounds of Pb, Bi or Po, that gap was typically 20 to 30% narrower than HSE06's, which may itself be too wide."]}, "run_times": {"this_property": ["Our DFT code, r²SCAN+rVV10 single point with Bader charges (11 atoms, 144 k-points): 18 s on 16 vCPUs (Intel Xeon)."]}}